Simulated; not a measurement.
{"formula": "Na2Cr2AsSe6", "space_group": "C2/m", "property": "electric field gradients and quadrupole couplings", "method": {"name": "r²SCAN", "program": "dft", "known_error": "In our tests on 74 crystals, none a known magnet or with a U, 83 quadrupole couplings lay typically 10% from the measured ones, but small ones can be far off, and in four salts with nearly degenerate d orbitals Fe's Mössbauer splittings were mostly 1.6 to 3 times too large."}, "notes": ["The gradients are for atoms at rest. Vzz is the tensor's principal value of largest size. A coupling is the size of eQVzz/h, for the isotope's tabulated quadrupole moment Q (Stone, IAEA, INDC(NDS)-0833, 2021). A site's number counts its element's sites in the structure's order.", "The gradients are those of the magnetic state, whose order, uneven filling of the orbitals or slight distortion can give a site a gradient or an asymmetry that the structure's symmetry forbids. Where it makes a site's atoms differ, the largest is given. An NQR line leaves out the hyperfine field of that order, which would split it.", "The remaining notes are on the crystal's structure and ground state.", "r²SCAN can choose the wrong magnetic order, or give one to a crystal that really has none."], "caution": "The crystal's structure or ground state is in some doubt; see the notes after the results.", "structure": {"cell": {"a": 6.439, "b": 11.205, "c": 7.258, "beta": 106.61}, "sites": [["Na", "4g", 0, 0.1628, 0], ["Cr", "4h", 0, 0.3325, 0.5], ["As", "2c", 0, 0, 0.5], ["Se", "4i", 0.2772, 0, 0.2989], ["Se", "8j", 0.2354, 0.1713, 0.7005]], "relaxed_in": "r²SCAN", "starting_structure": "a calculated one from the Alexandria database"}, "values": {"sites": {"Na": {"Vzz_1e21_V_per_m2": -0.34, "asymmetry": 0.41, "isotope": "23Na", "quadrupole_coupling_size_MHz": 0.859, "highest_NQR_line_MHz": 0.441}, "Cr": {"Vzz_1e21_V_per_m2": 0.88, "asymmetry": 0.29, "isotope": "53Cr", "quadrupole_coupling_size_MHz": 3.2, "highest_NQR_line_MHz": 1.62}, "As": {"Vzz_1e21_V_per_m2": -2.55, "asymmetry": 0.2, "Vzz_axis": "towards a neighbouring Se", "isotope": "75As", "quadrupole_coupling_size_MHz": 19.2, "highest_NQR_line_MHz": 9.65}, "Se1": {"Vzz_1e21_V_per_m2": 18.7, "asymmetry": 0.23}, "Se2": {"Vzz_1e21_V_per_m2": 15.7, "asymmetry": 0.33}}}, "ground_state": {"method": "r²SCAN", "program": "dft", "energy_above_hull_meV_per_atom": 14, "magnetic_order": "ferromagnetic", "kind_of_order_is_decided_in_this_method": false}, "notes_on_the_results": {"notes": ["By Löwdin's projections, As's p orbital along the axis of Vzz holds 0.92 electrons, and the two across it 0.90 each on average. These counts move charge from anions to cations, so they compare only between sites with like neighbours, and to about 0.03 electron. In our tests an imbalance of under 0.2 electron followed the gradient poorly.", "The remaining notes are on the crystal's structure and ground state.", "The magnetic order is undecided, since the lowest states are too close to rank with confidence.", "The gap depends on the order: in r²SCAN and on the same k-points, another state, with opposed spins and no net moment, has a gap that is 0.05 eV wider.", "Without a U, the gap in r²SCAN of a compound with moments on an open d shell can be several times too narrow."]}, "run_times": {"this_property": ["r²SCAN single point with electric field gradients (11 atoms, 160 k-points, spin-polarised): 20 s on 16 vCPUs (AMD EPYC).", "r²SCAN single point (11 atoms, 160 k-points, spin-polarised): 31 s on 16 vCPUs (AMD EPYC).", "Together these used 14 vCPU-minutes."]}}